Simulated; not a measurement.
{"formula": "Cs5Nb2S4Br9", "space_group": "Immm", "property": "shifts of the vibrations at Γ with pressure", "method": {"name": "harmonic modes at Γ, from force constants by displacements in r²SCAN+rVV10, in cells with 2% less and more volume, with the shape and atoms relaxed", "program": "The DFT code, with our own scripts for the modes and their slopes", "known_error": "In our tests on 14 insulators without moments, half of 62 measured slopes, all under 10 cm⁻¹ per GPa, were met within 0.4, and nine in ten within 1.1."}, "notes": ["A Grüneisen parameter is −d ln ν/d ln V, and a slope is that times the frequency over the bulk modulus, both at zero pressure and 0 K.", "Under 50 cm⁻¹ neither a Grüneisen parameter nor a slope counts as a value, since a small error in the forces can change them much.", "In our tests, two codes' Grüneisen parameters differed by up to 0.15 for lines above 170 cm⁻¹, and mostly by up to 0.4 for those from 90 to 150, and none under 90 was compared. For a line near 90 cm⁻¹ that pressure softens fast, they were −5.9 and −4.4.", "Polar modes are taken at their transverse frequencies.", "The remaining notes are on the crystal's structure and ground state.", "The gap in r²SCAN+rVV10 is typically 20 to 30% too narrow, by our tests."], "values": {"highest_mode_slope_cm-1_per_GPa": 3.5, "highest_mode_gruneisen_parameter": 0.1, "least_gruneisen_parameter_of_modes_from_50_cm-1": 0.02, "modes": [{"frequency_cm-1": 22, "symmetry": "B3u", "allowed_in": "infrared", "gruneisen_parameter": null, "slope_cm-1_per_GPa": null, "kinetic_energy_and_motion": "Cs 59%, Br 37%"}, {"frequency_cm-1": 29, "symmetry": "B2u", "allowed_in": "infrared", "gruneisen_parameter": null, "slope_cm-1_per_GPa": null, "kinetic_energy_and_motion": "Cs 41%, Br 40%"}, {"frequency_cm-1": 39, "symmetry": "B2g", "allowed_in": "Raman", "gruneisen_parameter": null, "slope_cm-1_per_GPa": null, "kinetic_energy_and_motion": "Br 67%, Cs 23%"}, {"frequency_cm-1": 41, "symmetry": "B1g", "allowed_in": "Raman", "gruneisen_parameter": null, "slope_cm-1_per_GPa": null, "kinetic_energy_and_motion": "Br 56%, Cs 32%"}, {"frequency_cm-1": 43, "symmetry": "B1u", "allowed_in": "infrared", "gruneisen_parameter": null, "slope_cm-1_per_GPa": null, "kinetic_energy_and_motion": "Cs 76%, Br 16%"}, {"frequency_cm-1": 45, "symmetry": "Au", "allowed_in": "neither Raman nor infrared", "gruneisen_parameter": null, "slope_cm-1_per_GPa": null, "kinetic_energy_and_motion": "Cs 90%"}, {"frequency_cm-1": 48, "symmetry": "B3g", "allowed_in": "Raman", "gruneisen_parameter": null, "slope_cm-1_per_GPa": null, "kinetic_energy_and_motion": "Cs 91%"}, {"frequency_cm-1": 51, "symmetry": "Ag", "allowed_in": "Raman", "gruneisen_parameter": 1.8, "slope_cm-1_per_GPa": 5.8, "kinetic_energy_and_motion": "Cs 93%"}, {"frequency_cm-1": 52, "symmetry": "B2u", "allowed_in": "infrared", "gruneisen_parameter": 2.0, "slope_cm-1_per_GPa": 6.5, "kinetic_energy_and_motion": "Cs 76%, Br 17%"}, {"frequency_cm-1": 54, "symmetry": "B1g", "allowed_in": "Raman", "gruneisen_parameter": 2.8, "slope_cm-1_per_GPa": 9.7, "kinetic_energy_and_motion": "Cs 62%, Br 32%"}, {"frequency_cm-1": 56, "symmetry": "B3u", "allowed_in": "infrared", "gruneisen_parameter": 2.3, "slope_cm-1_per_GPa": 8.1, "kinetic_energy_and_motion": "Cs 47%, Br 30%"}, {"frequency_cm-1": 56, "symmetry": "B1u", "allowed_in": "infrared", "gruneisen_parameter": 0.9, "slope_cm-1_per_GPa": 3.2, "kinetic_energy_and_motion": "Cs 78%, Br 22%"}, {"frequency_cm-1": 57, "symmetry": "B2g", "allowed_in": "Raman", "gruneisen_parameter": 1.6, "slope_cm-1_per_GPa": 5.8, "kinetic_energy_and_motion": "Cs 67%, Br 31%"}, {"frequency_cm-1": 60, "symmetry": "B3g", "allowed_in": "Raman", "gruneisen_parameter": 1.6, "slope_cm-1_per_GPa": 6.0, "kinetic_energy_and_motion": "Cs 88%"}, {"frequency_cm-1": 65, "symmetry": "B3u", "allowed_in": "infrared", "gruneisen_parameter": 3.4, "slope_cm-1_per_GPa": 13.8, "kinetic_energy_and_motion": "Br 64%, Cs 35%"}, {"frequency_cm-1": 67, "symmetry": "Ag", "allowed_in": "Raman", "gruneisen_parameter": 1.5, "slope_cm-1_per_GPa": 6.3, "kinetic_energy_and_motion": "Cs 87%"}, {"frequency_cm-1": 68, "symmetry": "B1u", "allowed_in": "infrared", "gruneisen_parameter": 2.2, "slope_cm-1_per_GPa": 9.4, "kinetic_energy_and_motion": "Cs 60%, Br 28%"}, {"frequency_cm-1": 68, "symmetry": "B3g", "allowed_in": "Raman", "gruneisen_parameter": 1.7, "slope_cm-1_per_GPa": 7.4, "kinetic_energy_and_motion": "Br 76%"}, {"frequency_cm-1": 71, "symmetry": "B3u", "allowed_in": "infrared", "gruneisen_parameter": 1.4, "slope_cm-1_per_GPa": 6.2, "kinetic_energy_and_motion": "Br 81%, Cs 18%"}, {"frequency_cm-1": 72, "symmetry": "B2u", "allowed_in": "infrared", "gruneisen_parameter": 1.7, "slope_cm-1_per_GPa": 7.7, "kinetic_energy_and_motion": "Br 63%, Cs 30%"}, {"frequency_cm-1": 72, "symmetry": "Au", "allowed_in": "neither Raman nor infrared", "gruneisen_parameter": 2.1, "slope_cm-1_per_GPa": 9.5, "kinetic_energy_and_motion": "Br 92%"}, {"frequency_cm-1": 80, "symmetry": "B2u", "allowed_in": "infrared", "gruneisen_parameter": 2.6, "slope_cm-1_per_GPa": 13.1, "kinetic_energy_and_motion": "Cs 60%, Br 39%"}, {"frequency_cm-1": 84, "symmetry": "B2g", "allowed_in": "Raman", "gruneisen_parameter": 1.4, "slope_cm-1_per_GPa": 7.8, "kinetic_energy_and_motion": "Br 87%"}, {"frequency_cm-1": 86, "symmetry": "B1u", "allowed_in": "infrared", "gruneisen_parameter": 2.6, "slope_cm-1_per_GPa": 14.2, "kinetic_energy_and_motion": "Br 67%, Cs 32%"}, {"frequency_cm-1": 92, "symmetry": "B2u", "allowed_in": "infrared", "gruneisen_parameter": 2.0, "slope_cm-1_per_GPa": 11.8, "kinetic_energy_and_motion": "Br 54%, Cs 43%"}, {"frequency_cm-1": 97, "symmetry": "Ag", "allowed_in": "Raman", "gruneisen_parameter": 1.2, "slope_cm-1_per_GPa": 7.3, "kinetic_energy_and_motion": "Br 92%"}, {"frequency_cm-1": 99, "symmetry": "B1u", "allowed_in": "infrared", "gruneisen_parameter": 1.4, "slope_cm-1_per_GPa": 8.9, "kinetic_energy_and_motion": "Br 91%"}, {"frequency_cm-1": 104, "symmetry": "Ag", "allowed_in": "Raman", "gruneisen_parameter": 1.4, "slope_cm-1_per_GPa": 8.9, "kinetic_energy_and_motion": "Br 87%"}, {"frequency_cm-1": 105, "symmetry": "B3g", "allowed_in": "Raman", "gruneisen_parameter": 0.8, "slope_cm-1_per_GPa": 5.3, "kinetic_energy_and_motion": "Br 60%, Nb 18%"}, {"frequency_cm-1": 108, "symmetry": "B1g", "allowed_in": "Raman", "gruneisen_parameter": 0.8, "slope_cm-1_per_GPa": 5.2, "kinetic_energy_and_motion": "Br 83%"}, {"frequency_cm-1": 111, "symmetry": "B3u", "allowed_in": "infrared", "gruneisen_parameter": 0.8, "slope_cm-1_per_GPa": 5.7, "kinetic_energy_and_motion": "Br 83%"}, {"frequency_cm-1": 113, "symmetry": "Au", "allowed_in": "neither Raman nor infrared", "gruneisen_parameter": 0.8, "slope_cm-1_per_GPa": 5.4, "kinetic_energy_and_motion": "Br 97%"}, {"frequency_cm-1": 124, "symmetry": "B1u", "allowed_in": "infrared", "gruneisen_parameter": 0.9, "slope_cm-1_per_GPa": 6.8, "kinetic_energy_and_motion": "Br 87%"}, {"frequency_cm-1": 124, "symmetry": "Ag", "allowed_in": "Raman", "gruneisen_parameter": 0.8, "slope_cm-1_per_GPa": 6.0, "kinetic_energy_and_motion": "Br 97%"}, {"frequency_cm-1": 127, "symmetry": "B2u", "allowed_in": "infrared", "gruneisen_parameter": 0.8, "slope_cm-1_per_GPa": 6.5, "kinetic_energy_and_motion": "Br 72%"}, {"frequency_cm-1": 128, "symmetry": "B2g", "allowed_in": "Raman", "gruneisen_parameter": 0.4, "slope_cm-1_per_GPa": 3.0, "kinetic_energy_and_motion": "Br 94%"}, {"frequency_cm-1": 129, "symmetry": "B3g", "allowed_in": "Raman", "gruneisen_parameter": 0.6, "slope_cm-1_per_GPa": 5.0, "kinetic_energy_and_motion": "Br 91%"}, {"frequency_cm-1": 132, "symmetry": "B3g", "allowed_in": "Raman", "gruneisen_parameter": 0.7, "slope_cm-1_per_GPa": 5.7, "kinetic_energy_and_motion": "Br 54%, S 24%, Nb 22%"}, {"frequency_cm-1": 133, "symmetry": "B1u", "allowed_in": "infrared", "gruneisen_parameter": 0.9, "slope_cm-1_per_GPa": 7.3, "kinetic_energy_and_motion": "Br 93%"}, {"frequency_cm-1": 143, "symmetry": "B2u", "allowed_in": "infrared", "gruneisen_parameter": 0.8, "slope_cm-1_per_GPa": 7.1, "kinetic_energy_and_motion": "Br 41%, Nb 40%, S 17%"}, {"frequency_cm-1": 144, "symmetry": "B1g", "allowed_in": "Raman", "gruneisen_parameter": 0.4, "slope_cm-1_per_GPa": 3.5, "kinetic_energy_and_motion": "S 71%, Br 28%"}, {"frequency_cm-1": 150, "symmetry": "Ag", "allowed_in": "Raman", "gruneisen_parameter": 0.6, "slope_cm-1_per_GPa": 5.7, "kinetic_energy_and_motion": "Br 92%"}, {"frequency_cm-1": 153, "symmetry": "B3u", "allowed_in": "infrared", "gruneisen_parameter": 0.5, "slope_cm-1_per_GPa": 4.3, "kinetic_energy_and_motion": "Br 61%, S 22%, Nb 17%"}, {"frequency_cm-1": 165, "symmetry": "B2g", "allowed_in": "Raman", "gruneisen_parameter": 0.3, "slope_cm-1_per_GPa": 3.4, "kinetic_energy_and_motion": "S 53%, Nb 26%, Br 21%"}, {"frequency_cm-1": 168, "symmetry": "B2u", "allowed_in": "infrared", "gruneisen_parameter": 0.5, "slope_cm-1_per_GPa": 4.8, "kinetic_energy_and_motion": "S 69%, Br 31%"}, {"frequency_cm-1": 187, "symmetry": "B1u", "allowed_in": "infrared", "gruneisen_parameter": 0.48, "slope_cm-1_per_GPa": 5.7, "kinetic_energy_and_motion": "Br 54%, S 24%, Nb 22%"}, {"frequency_cm-1": 228, "symmetry": "Au", "allowed_in": "neither Raman nor infrared", "gruneisen_parameter": 0.02, "slope_cm-1_per_GPa": 0.3, "kinetic_energy_and_motion": "S 99%; turns S₂ groups"}, {"frequency_cm-1": 251, "symmetry": "Ag", "allowed_in": "Raman", "gruneisen_parameter": 0.28, "slope_cm-1_per_GPa": 4.5, "kinetic_energy_and_motion": "S 50%, Nb 39%"}, {"frequency_cm-1": 290, "symmetry": "B1g", "allowed_in": "Raman", "gruneisen_parameter": 0.06, "slope_cm-1_per_GPa": 1.1, "kinetic_energy_and_motion": "S 100%; turns S₂ groups"}, {"frequency_cm-1": 301, "symmetry": "B3g", "allowed_in": "Raman", "gruneisen_parameter": 0.1, "slope_cm-1_per_GPa": 1.9, "kinetic_energy_and_motion": "S 55%, Nb 44%; turns S₂ groups"}, {"frequency_cm-1": 303, "symmetry": "B1u", "allowed_in": "infrared", "gruneisen_parameter": 0.05, "slope_cm-1_per_GPa": 1.0, "kinetic_energy_and_motion": "S 53%, Nb 46%; stretches Nb–S"}, {"frequency_cm-1": 309, "symmetry": "B2g", "allowed_in": "Raman", "gruneisen_parameter": 0.06, "slope_cm-1_per_GPa": 1.2, "kinetic_energy_and_motion": "Nb 62%, S 37%; stretches Nb–S"}, {"frequency_cm-1": 322, "symmetry": "Ag", "allowed_in": "Raman", "gruneisen_parameter": 0.17, "slope_cm-1_per_GPa": 3.4, "kinetic_energy_and_motion": "Nb 53%, S 47%; stretches Nb–S"}, {"frequency_cm-1": 338, "symmetry": "B2u", "allowed_in": "infrared", "gruneisen_parameter": 0.1, "slope_cm-1_per_GPa": 2.1, "kinetic_energy_and_motion": "S 78%, Nb 22%; stretches Nb–S"}, {"frequency_cm-1": 347, "symmetry": "B3u", "allowed_in": "infrared", "gruneisen_parameter": 0.06, "slope_cm-1_per_GPa": 1.2, "kinetic_energy_and_motion": "Nb 50%, S 49%; stretches Nb–S"}, {"frequency_cm-1": 580, "symmetry": "B3u", "allowed_in": "infrared", "gruneisen_parameter": 0.07, "slope_cm-1_per_GPa": 2.7, "kinetic_energy_and_motion": "S 99%; stretches S–S"}, {"frequency_cm-1": 589, "symmetry": "Ag", "allowed_in": "Raman", "gruneisen_parameter": 0.1, "slope_cm-1_per_GPa": 3.5, "kinetic_energy_and_motion": "S 99%; stretches S–S"}], "bulk_modulus_GPa": 16, "percent_change_of_axes_for_1_percent_of_volume": {"a": 0.39, "b": 0.23, "c": 0.37}}, "structure": {"cell": {"a": 7.421, "b": 10.999, "c": 16.465}, "sites": [["Cs", "2a", 0, 0, 0], ["Cs", "8l", 0, 0.2754, 0.3409], ["Nb", "4j", 0.5, 0, 0.4122], ["S", "8n", 0.2389, 0.4085, 0], ["Br", "2b", 0, 0.5, 0.5], ["Br", "8l", 0, 0.2525, 0.1282], ["Br", "8m", 0.2547, 0, 0.2914]], "relaxed_in": "r²SCAN+rVV10", "starting_structure": "a calculated one from the Materials Project"}, "ground_state": {"method": "r²SCAN+rVV10", "program": "dft", "energy_above_hull_meV_per_atom": 0, "magnetic_order": "none"}, "notes_on_the_results": {"notes": ["A separate calculation of its harmonic spectrum, by frozen waves, found no imaginary mode at its own wavevectors."]}, "run_times": {"this_property": ["r²SCAN+rVV10 relaxation in a fixed cell, 6 runs (20 atoms, 72 k-points): from 16 s (1 step) to 38 s (5 steps) on 16 vCPUs (AMD EPYC), summing to 2.6 min.", "r²SCAN+rVV10 finite-difference Γ-point phonons with their ground state, 3 runs (20 atoms, 24 k-points): 2.8 to 2.9 min each on 16 vCPUs (Intel Xeon), summing to 8.5 min.", "Together these used 2.9 vCPU-hours."]}}